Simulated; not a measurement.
{"formula": "LiTlCe2S4", "space_group": "Cmcm", "property": "refractive index and optical absorption", "method": {"name": "r²SCAN+rVV10 by independent particles, moved to HSE06's gap, without excitons, local fields, phonons or spin–orbit coupling", "program": "dft", "known_error": "We have no test on magnets, and in our tests on 54 other crystals with direct gaps over 1.2 eV, it missed the refractive index measured below the gap by 3% on average."}, "notes": ["Spin–orbit coupling, which is left out, splits a partly filled f shell, and may change the gap and this spectrum markedly.", "The onsets share the error of HSE06's gap. We have no test on such magnets, and in our tests on 44 magnetic insulators of 3d metals HSE06 missed the measured gap by 0.7 eV on average.", "The remaining notes are on the crystal's structure and ground state.", "r²SCAN leaves the 4f electron of trivalent Ce at the Fermi level, which can make an insulator a metal. A partly filled 4f shell has several states in r²SCAN, and a calculation can end in one that is up to 0.1 eV per atom above the lowest.", "Beside the open 4f shell of trivalent Ce, Eu or Yb, the gap in r²SCAN+rVV10 usually opens at the 4f levels, and was 4 to 8 times too narrow in our tests on five oxides.", "r²SCAN+rVV10 can choose the wrong magnetic order, or give one to a crystal that really has none."], "caution": "Some of these results are doubtful; see the notes after them.", "values": {"refractive_index_at_long_wavelengths": 2.21, "electronic_permittivity": 4.87, "refractive_index_at_589_nm": 2.28, "refractive_index_at_589_nm_by_polarisation": {"along a": 2.3, "along b": 2.29, "along c": 2.26}, "birefringence_at_long_wavelengths": 0.036, "birefringence_at_589_nm": 0.041, "abbe_number": null, "onset_of_direct_absorption_at_1_per_μm_eV": 2.73, "onset_above_band_gap_eV": 0.3, "onset_of_direct_absorption_at_10_per_μm_eV": 5.06, "direct_absorption_at_589_nm_per_μm": 0, "efficiency_of_an_ideal_solar_cell_0.5_μm_thick_by_direct_absorption_percent": 4.9}, "structure": {"cell": {"a": 4.176, "b": 13.813, "c": 14.265}, "sites": [["Li", "4c", 0, 0.1673, 0.25], ["Tl", "4c", 0, 0.898, 0.25], ["Ce", "8f", 0, 0.3664, 0.5602], ["S", "4a", 0, 0, 0], ["S", "4c", 0, 0.5744, 0.25], ["S", "8f", 0, 0.2615, 0.1102]], "relaxed_in": "r²SCAN+rVV10", "starting_structure": "a calculated one, made by putting other elements into a structure from the Materials Project or the Crystallography Open Database and relaxing it with the learned potential PET-OMat"}, "ground_state": {"method": "r²SCAN+rVV10", "program": "dft", "energy_above_hull_meV_per_atom": 26, "magnetic_order": "antiferromagnetic", "kind_of_order_is_decided_in_this_method": false}, "notes_on_the_results": {"notes": ["Every transition is moved up by 2.19 eV, which makes the least direct gap 2.66 eV, as in HSE06. The band gap in HSE06 is 2.43 eV, and without phonons nothing is absorbed between the two.", "The transition across r²SCAN+rVV10's least direct gap is forbidden or nearly so: its Kane energy 2|p|²/m is under 0.01 eV. The first transition at that point whose mean Kane energy is 1 eV or more lies 2.46 eV higher.", "Some polarisation reaches 1 per μm at 2.69 eV, and at 3.23 eV all of them do, a spread of 0.54 eV. By axis, it is first reached at 3.17 eV along a, 2.69 eV along b and 3.22 eV along c. In between, the strongest absorption falls back to 0.66 per μm, at 3.15 eV.", "Up to 10 eV, the mean ε₂, smoothed by 0.1 eV, has peaks of 0.26 at 3.7 eV and 11 at 7.5 eV.", "The mean index rises by 0.0652 from 656 to 486 nm, for an Abbe number of 19.7, which doesn't count, since the crystal absorbs at or near those wavelengths.", "Sunlight (AM1.5G) offers 7.0 mA/cm² above the band gap of 2.43 eV, of which a film 500 nm thick on a mirror, with no reflection at its front, absorbs 2.5 by direct transitions. With only the radiative loss of a perfect absorber with that gap, a film's efficiency would be 4.9%. That is as uncertain as the absorption near the edge.", "The shift exceeds the gap that it corrects, so the strength of the absorption near the edge is uncertain. Where that absorption is strong, the index is uncertain too, even at long wavelengths. In a magnet one shift for all transitions is crude, and those within an ion's own shell, which colour many such crystals, are missing. With Tl, spin–orbit coupling could lower the edge by anything from almost nothing to about 1.2 eV, and no value from this spectrum is corrected for that. If p, d or f levels of Tl form a band edge, spin–orbit coupling mixes them, which can brighten a weak or forbidden transition, though not one that parity forbids, and can shrink the spread between polarisations. r²SCAN+rVV10 misplaces the f levels of Ce, so the transitions from or to them are unreliable.", "The order of its spins splits polarisations that the given structure makes alike, so the spread of the onsets is unsure, and the birefringence may owe something to that order.", "The remaining notes are on the crystal's structure and ground state.", "The magnetic order is undecided, since the lowest states are too close to rank with confidence.", "The magnetic order is in doubt, since the runs that ranked the orders may have filled the orbitals differently."]}, "run_times": {"this_property": ["HSE06 single point with band energies (32 atoms, 12 k-points, bands at 6 k-points, spin-polarised): 22 min on 32 vCPUs (Intel Xeon).", "r²SCAN+rVV10 single point with independent-particle optics, with its SCF unconverged (32 atoms, 48 k-points, 244 empty bands, spin-polarised): 7.2 min on 16 vCPUs (Intel Xeon).", "r²SCAN+rVV10 single point with independent-particle optics (32 atoms, 48 k-points, 244 empty bands, k·p interpolation between the k-points, spin-polarised): 1.8 h on 32 vCPUs (AMD EPYC).", "r²SCAN+rVV10 single point with independent-particle optics (32 atoms, 48 k-points, 1 k-point for the optics, 136 empty bands, spin-polarised): 14 min on 16 vCPUs (Intel Xeon).", "Together these used 77 vCPU-hours."]}}